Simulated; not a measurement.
{"formula": "Tc6PdPt", "space_group": "P-6m2", "property": "electric field gradients and quadrupole couplings", "method": {"name": "r²SCAN", "program": "our DFT code", "known_error": "These runs use's own PAW data, which differ from the ground state's."}, "notes": ["The gradients are for atoms at rest. Vzz is the tensor's principal value of largest size. A coupling is the size of eQVzz/h, for the isotope's tabulated quadrupole moment Q (Stone, IAEA, INDC(NDS)-0833, 2021). A site's number counts its element's sites in the structure's order.", "Spin–orbit coupling is left out, which can move the gradients at and beside Pt. In our tests it moved some heavy elements' by next to nothing, and Bi's in Bi₂Se₃ by over half.", "We haven't compared a gradient at Pt with measurement, so the known error doesn't cover it."], "caution": "Some of these results are doubtful; see the notes after them.", "values": {"sites": {"Tc1": {"Vzz_1e21_V_per_m2": -4.34, "asymmetry": 0.91, "isotope": "99Tc", "quadrupole_coupling_size_MHz": 13.5, "highest_NQR_line_MHz": 2.1}, "Tc2": {"Vzz_1e21_V_per_m2": -2.76, "asymmetry": 0.22, "isotope": "99Tc", "quadrupole_coupling_size_MHz": 8.62, "highest_NQR_line_MHz": 1.43}, "Pd": {"Vzz_1e21_V_per_m2": -1.42, "asymmetry": 0.0, "isotope": "105Pd", "quadrupole_coupling_size_MHz": 22.7, "highest_NQR_line_MHz": 6.8}, "Pt": {"Vzz_1e21_V_per_m2": -3.05, "asymmetry": 0.0, "Vzz_axis": "along c"}}}, "structure": {"cell": {"a": 5.507, "c": 4.361}, "sites": [["Tc", "3j", 0.5094, 0.4906, 0], ["Tc", "3k", 0.8246, 0.1754, 0.5], ["Pd", "1a", 0, 0, 0], ["Pt", "1d", "1/3", "2/3", 0.5]], "relaxed_in": "r²SCAN", "starting_structure": "a calculated one from the Open Quantum Materials Database"}, "ground_state": {"method": "r²SCAN", "program": "our DFT code", "energy_above_hull_meV_per_atom": 0, "magnetic_order": "none"}, "notes_on_the_results": {"notes": ["At Pt, a coarser mesh of k-points changes the gradient by 7%.", "By Löwdin's projections in our DFT code, Pt's d orbitals hold 8.78 electrons, and dxy + dx²−y² − (dxz + dyz)/2 − dz² is −0.01, with z along the axis of Vzz. These counts move charge from anions to cations, so they compare only between sites with like neighbours, and to about 0.03 electron. A positive imbalance makes Vzz more positive, but uneven p orbitals, which aren't counted, often outweigh it.", "The gradient at Pd and Pt is what is left of large parts that cancel. In our repeats of gradients over 0.3 × 10²¹ V/m² that passed our other checks, our DFT code's and VASP's sizes differed by over a quarter at 3 of 36 sites of Pd.", "At Tc1, Tc2 and Pd, a coarser mesh of k-points may change the gradient by up to a quarter, or by 0.04 × 10²¹ V/m² where it is small.", "Where the asymmetry is near 1, Vzz's sign and axis say little."]}, "run_times": {"this_property": ["Our DFT code, r²SCAN single point with electric field gradients (8 atoms, 4,275 k-points): 1.9 min on 4 vCPUs (Intel Xeon).", "Our DFT code, r²SCAN single point with electric field gradients on a coarser k-mesh as a check (8 atoms, 2,160 k-points): 68 s on 4 vCPUs (Intel Xeon).", "Our DFT code, r²SCAN single point (8 atoms, 972 k-points): 63 s on 4 vCPUs (Intel Xeon).", "Together these used 16 vCPU-minutes."]}}